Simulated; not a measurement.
{"formula": "Ba3BiRu2O9", "space_group": "P-3m1", "property": "Mössbauer parameters", "of": {"nucleus": "99Ru"}, "method": {"name": "r²SCAN", "program": "dft", "known_error": "In our tests its isomer shifts missed 11 measured ones by 0.06 mm/s on average, of a range of 1.9."}, "notes": ["The parameters are for atoms at rest. Velocities are for the γ ray of 89.4 keV. The coupling is eQVzz, for the excited level's tabulated quadrupole moment Q of +231 mb (Stone, IAEA, INDC(NDS)-0833, 2021).", "The hyperfine field rests on the calculated magnetic order, leaves out its orbital and dipolar parts, which can be as large, and isn't given as a value. In our tests on two oxides, with parallel spins, it was 0.9 and 2.9 times the measured one.", "The isomer shift is against Ru metal, from the density at the nucleus by a straight line that is fitted to the measured shifts of 11 sites. Four of those are complex ions, which we calculated in salts of our own choice. We haven't compared this nucleus's calculated couplings with measured ones.", "Spin–orbit coupling is left out, which can move the gradients at and beside Bi. In our tests it moved some heavy elements' by next to nothing, and Bi's in Bi₂Se₃ by over half.", "The gradients are those of the magnetic state, whose order, uneven filling of the orbitals or slight distortion can give a site a gradient or an asymmetry that the structure's symmetry forbids.", "The gradient at Ru depends on how its open d shell is filled, which spin–orbit coupling, left out here, can change. In our tests on four salts of Fe with nearly degenerate d orbitals, the splittings were mostly 1.6 to 3 times too large.", "The remaining notes are on the crystal's structure and ground state.", "Without a U, r²SCAN can turn an insulating oxide or halide with moments into a metal.", "The magnetic orders were compared without spin–orbit coupling, which is strong on Ru, and can change which is lowest.", "r²SCAN can give a metal moments that are too large, or that the real one lacks, and can choose the wrong order."], "caution": "Some of these results are doubtful; see the notes after them.", "structure": {"cell": {"a": 5.866, "c": 7.266}, "sites": [["Ba", "1a", 0, 0, 0], ["Ba", "2d", "1/3", "2/3", 0.3222], ["Bi", "1b", 0, 0, 0.5], ["Ru", "2d", "1/3", "2/3", 0.844], ["O", "3e", 0.5, 0, 0], ["O", "6i", 0.1783, 0.8217, 0.6871]], "relaxed_in": "r²SCAN", "starting_structure": "a calculated one from the Alexandria database"}, "values": {"sites": {"Ru": {"isomer_shift_mm_per_s": -0.2, "quadrupole_coupling_mm_per_s": -0.04, "contact_hyperfine_field_T": null}}}, "ground_state": {"method": "r²SCAN", "program": "dft", "energy_above_hull_meV_per_atom": 16, "magnetic_order": "antiferromagnetic"}, "notes_on_the_results": {"notes": ["At Ru, a coarser mesh of k-points changes the quadrupole coupling by 0.02 mm/s.", "So its gradient, in 10²¹ V/m², isn't given as a value: Vzz = −0.58 along c and η = 0.", "At Ru the calculation gives a contact hyperfine field of size 42.1 T.", "By Löwdin's projections, Ru's d orbitals hold 6.12 electrons, and dxy + dx²−y² − (dxz + dyz)/2 − dz² is −0.02, with z along the axis of Vzz. These counts move charge from anions to cations, so they compare only between sites with like neighbours, and to about 0.03 electron. A positive imbalance makes Vzz more positive, but uneven p orbitals, which aren't counted, often outweigh it.", "The remaining notes are on the crystal's structure and ground state.", "Another structure of this formula, a measured one (COD 4030510) in space group C2/c, lies 10 meV per atom below the crystal.", "The ground state's Fermi level lies about 0.3 eV above a gap of about 0.3 eV, with 2 electrons between them for every 30 atoms."]}, "run_times": {"this_property": ["r²SCAN single point with electric field gradients, 2 runs (30 atoms, spin-polarised): 19 s (144 k-points) and 23 s (243 k-points) on 16 vCPUs (Intel Xeon).", "r²SCAN single point (30 atoms, 288 k-points, spin-polarised): 67 s on 16 vCPUs (Intel Xeon).", "Together these used 29 vCPU-minutes."]}}